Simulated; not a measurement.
{"material": "amorphous Y₀.₉B₀.₁O₁.₂₉N₀.₁₄ on 4H-SiC", "family": "amorphous insulators on GaN and silicon carbide", "design": {"channel": "4H-SiC", "host": "Y", "guest": "B", "share": 0.1, "nitrogen": 0.1}, "what": "band alignment of amorphous Y₀.₉B₀.₁O₁.₂₉N₀.₁₄ on 4H-SiC(0001)", "method": "The line-up is the mean of 10 stacks in r²SCAN, and the insulator's edges are the median of 6 vibrating cells in dielectric-dependent PBE0. All were quenched with the learned potential PET-MAD. The channel's edges are HSE06's, with spin–orbit coupling. The code is our DFT code, but for the channel's lattice and spin–orbit shift and the permittivity, which are VASP's. The interfaces are abrupt, with no interlayer. A stack has a gap if r²SCAN gives it over 0.3 eV at its one k-point. The others are averaged in, and the barriers are unsound if they are the majority. The optical permittivity is from r²SCAN in VASP.", "check_against_measurements": {"summary": "Barriers for holes were compared with 18 photoemission values from three groups, mostly of simple oxides on GaN. A change of insulator within one group's values was 0.63 eV off, against 1.03 eV for predicting no change, but among the metal oxides alone it was hardly better than predicting no change. Barriers for electrons failed the same check (1.6 eV off, no better than no change), and oxynitrides, the interface's own dipole and the other properties are unchecked.", "properties": {"barrier for holes": {"bar": "missed, with an error in a change of 0.63 eV, where 0.5 was allowed and predicting no change gives 1.03", "least_change_taken_as_resolved": "0.65 eV"}}, "failed": {"barrier for electrons": "an error in a change of 1.63 eV, against a bar of 0.50 and 1.60 for predicting no change"}}, "known_limit": "Against 12 measured cases on GaN and SiC, ten of this method's conduction edges were within about 0.8 eV, as often high as low. MgO's was about 3 eV too low, and that of an oxide of Al and Ti 1.5 eV too high. So a change in the barrier for electrons between insulators was no better than predicting none.", "caveats": ["By our own rule, a cell is partly crystallised if its cations' strongest Bragg peak is over half a perfect crystal's. Glassy ones have 0.15 to 0.4 of it, and some lie between.", "The hybrid's gaps of these glasses can miss those of real films by about 2 eV either way. Silica's is 9.9 eV against a measured 8.9 (Afanas'ev and Stesmans, 2000), and MgO's barriers on GaN are 2.3 eV for holes and 0.1 for electrons, against a measured 1.2 and 2.8 (Supardan and colleagues, 2019)."], "percent_of_stacks_with_a_gap": 100.0, "channel_gap_ev": 3.137, "values": {"electron_barrier_ev": 0.101, "hole_barrier_ev": 1.576, "insulator_gap_ev": 4.814, "density_g_cm3": 4.745, "optical_permittivity": 3.858}, "standard_errors_of_sampling": {"electron_barrier_ev": 0.193, "hole_barrier_ev": 0.176, "insulator_gap_ev": 0.118, "density_g_cm3": 0.049, "optical_permittivity": 0.027}, "partly_crystallised_but_counted_with_the_rest": {"stacks": "0 of 10", "cells_of_the_glass": "0 of 6"}, "definitions": "The barrier for holes is the channel's valence edge less the insulator's, and that for electrons is the insulator's conduction edge less the channel's. By our own rule, the glass's valence edge passes over one filled level for every 20 anions, which in oxides usually puts it 0.2 to 0.7 eV under the highest, and with nitrogen can put it further. Its conduction edge passes over up to as many empty levels that are spread over fewer than ten atoms.", "run_times": ["r²SCAN and HSE06 on the channel's crystal in our DFT code (8 atoms): 8 s on 16 vCPUs (Intel Xeon).", "melt, quench and vibrations of the glass with PET-MAD, 6 runs (102 atoms): 840 to 2,769 s each on 4 vCPUs (AMD EPYC, Intel Xeon).", "r²SCAN relaxation of the glass in our DFT code, 6 runs (102 atoms): 147 to 374 s each on 16 vCPUs (AMD EPYC, Intel Xeon).", "levels of the glass in our DFT code, once with HSE06 and twice with dielectric-dependent PBE0, 6 runs (102 atoms): 163 to 333 s each on 16 vCPUs (AMD EPYC, Intel Xeon).", "melt and quench of the insulator on the channel with PET-MAD, 10 runs (274 atoms): 671 to 1,818 s each on 16 vCPUs (AMD EPYC, Intel Xeon).", "r²SCAN relaxation of the stack in our DFT code, 10 runs (370 atoms): 213 to 967 s each on 16 vCPUs (AMD EPYC, Intel Xeon)."]}